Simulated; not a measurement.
{"formula": "KCuGaF6", "space_group": "Pnma", "property": "magnetic ordering temperature, exchange couplings and magnons", "method": {"name": "r²SCAN+U (U = 3 eV on Cu) fit to collinear orders' energies, with a classical Monte Carlo", "program": "The DFT code and UppASD 6.0.2", "known_error": "Our tests had too few crystals with such spins to give its error."}, "notes": ["The couplings are from the energies of collinear orders, with the relaxed crystal held. 15 runs were made, in cells of up to 72 atoms. The k-meshes have 12 to 24 points.", "The Curie–Weiss temperature is much rougher than an ordering temperature, and can have the wrong sign where couplings compete.", "With the same couplings, quantum spins S would have mean-field and Curie–Weiss temperatures (S + 1)/S times as large as these classical ones.", "With a U the couplings and magnons may still be too strong. Classical spins order too low, which can hide that in the temperature.", "The remaining notes are on the crystal's structure and ground state.", "A measured crystal that otherwise matches it is reported with a distortion to a lower symmetry, which the calculated one lacks.", "In our tests on five chlorides and bromides, the gap in r²SCAN with a U was up to 1.5 eV too narrow. We have tested no fluoride, whose gap may be several eV too narrow.", "r²SCAN+U can choose the wrong magnetic order, or give one to a crystal that really has none."], "caution": "Some of these results are doubtful; see the notes after them.", "values": {"neel_temperature_K": null}, "structure": {"cell": {"a": 6.703, "b": 7.288, "c": 9.821}, "sites": [["K", "4c", 0.0005, 0.25, 0.3856], ["Cu", "4c", 0.1787, 0.25, 0.7369], ["Ga", "4a", 0, 0, 0], ["F", "4c", 0.0834, 0.25, 0.0219], ["F", "4c", 0.4193, 0.25, 0.834], ["F", "8d", 0.1129, 0.5035, 0.8249], ["F", "8d", 0.2479, 0.5665, 0.0722]], "relaxed_in": "r²SCAN+U (U = 3 eV on Cu)", "starting_structure": "a measured one from the Crystallography Open Database"}, "ground_state": {"method": "r²SCAN+U", "program": "dft", "energy_above_hull_meV_per_atom": 0, "magnetic_order": "antiferromagnetic"}, "notes_on_the_results": {"notes": ["Without a U, this fit gave KCuF₃ five times its measured temperature, so with spins on Cu none of the figures below is given as a value.", "They are fitted to E = −Σ J e·e over pairs of unit vectors, so a positive J favours parallel spins. There are 7 couplings, out to 7.3 Å, which take in those of longer bonds. Of the couplings, 2 are too small to tell from none, and taken as none. The fit misses the energies by 0.00 meV per spin, where those energies span 8.7 meV per spin. The spins are Cu 1.0 μB, by the orders' net moments.", "The chief couplings in meV, each with the first atom's number of such neighbours and how their spins lie: Cu–Cu −4.36 (2 at 3.36 Å, opposed), 0.00 (4 at 6.19 Å, parallel), 0.00 (2 at 6.38 Å, opposed), +0.05 (2 at 6.70 Å, parallel), 0.00 (2 at 7.29 Å, parallel).", "All of one atom's couplings add up to: Cu +8.83 meV. In such a sum each counts as positive where it favours this order. In the model, parallel spins lie 8.7 meV per spin above this order, with the structure held.", "This order isn't quite stable in the model, but cooling it in UppASD finds nothing that is lower by a thousandth of its energy.", "In a classical Monte Carlo (UppASD) it orders at 1.1 K, against 34 K in mean field. Its couplings of over a twentieth of the strongest join the spins only into chains. The Monte Carlo's figure then rests on what little holds the order together, and on the shape of the sample that was simulated, so it isn't given as a value. Whether and where the real crystal orders would also depend on quantum fluctuations and on the anisotropy, which is left out. The Curie–Weiss temperature is −33 K for these classical spins.", "Magnons, by UppASD's linear spin-wave theory without anisotropy: their band is 18 meV wide, and long waves travel at 9.1 km/s in the fastest direction. The long waves' speed in the slowest direction couldn't be settled.", "The remaining notes are on the crystal's structure and ground state.", "The crystal's relaxation began in space group P2_1/c with 36 atoms in the primitive cell, and ended within 0.03 Å of the higher symmetry of space group Pnma."]}, "run_times": {"this_property": ["r²SCAN+U single point, 15 runs (spin-polarised): from 19 s (36 atoms, 24 k-points) to 36 s (72 atoms, 12 k-points) on 16 vCPUs (AMD EPYC), summing to 7.0 min.", "UppASD, classical Heisenberg Monte Carlo temperature scan with the model's ground state and spin waves (4 spins and 24 couplings per cell, supercells of some thousands of spins): 15 s on 16 vCPUs (Intel Xeon).", "Together these used 1.9 vCPU-hours."]}}